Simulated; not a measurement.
{"formula": "NbFeGa", "space_group": "Imma", "property": "Bader charges", "method": {"name": "r²SCAN, with Bader's analysis of the density", "program": "our DFT code", "known_error": "In our tests on over 100 crystals, our DFT code's and VASP's mean charges of an element differed by 0.01 e in the median, and by about 0.3 e at most, in perchlorates, where our DFT code's match a calculation with all the electrons."}, "notes": ["A Bader charge is not an oxidation state: in a salt it's usually smaller, and in an alloy it also counts how the atoms share the space.", "Our own script averages the atoms' charges, and gives any maximum of the density on a bond between two like atoms of a non-metal or metalloid to those atoms.", "Electrons between the atoms, as in an electride, count as an atom's unless the density has a maximum there.", "The remaining notes are on the crystal's structure and ground state.", "r²SCAN puts the magnetic metals Cr, Fe and Co too low in energy beside many of their compounds, so one that has been made can seem unstable, most of all where that element is among its competing phases.", "r²SCAN can give a metal moments that are too large, or that the real one lacks, and can choose the wrong order."], "structure": {"cell": {"a": 4.879, "b": 5.056, "c": 7.01}, "sites": [["Nb", "4e", 0, 0.25, 0.6264], ["Fe", "4c", 0.25, 0.25, 0.25], ["Ga", "4a", 0, 0, 0]], "relaxed_in": "r²SCAN", "starting_structure": "a calculated one from the Alexandria database"}, "values": {"mean_charges_e": {"Nb": 0.75, "Fe": -0.31, "Ga": -0.44}, "mean_basin_volumes_Å3": {"Nb": 15.8, "Fe": 13.1, "Ga": 14.3}}, "ground_state": {"method": "r²SCAN", "program": "our DFT code", "energy_above_hull_meV_per_atom": 22, "magnetic_order": "ferromagnetic"}, "run_times": {"this_property": ["Our DFT code, r²SCAN single point with Bader charges (6 atoms, 1,024 k-points, spin-polarised): 76 s on 4 vCPUs (AMD EPYC)."]}}